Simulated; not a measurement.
{"material": "P6₃mc MoN(10-11) on P6₃/mcm Hf₅Si₃(10-10)", "family": "joints between two conductors", "design": {"substrate": "Hf5Si3", "film": "MoN", "fit": 1}, "method": "One abrupt interface between two stoichiometric slabs in vacuum, at 0 K, with the film strained to the substrate. Indices are on the axes of each space group's standard setting. Each crystal was relaxed beforehand in r²SCAN+rVV10 in VASP. The learned potential PET-MAD ranked its faces and endings, and with D3 chose the arrangement, and but for magnetic metals and some other magnets set the film's thinning and inner displacements and each slab's far face, which DFT holds as they are. r²SCAN+rVV10 in our DFT code (PAW, 480 eV, dipole correction) relaxed up to 6 Å on each side of the interface, and the same atoms of each slab alone, for up to three pairs of endings. The values are those of the pair with the highest work of separation less the cost of its two cuts, which is the potential's less what the bare slabs gain in DFT.", "check_against_measurements": {"summary": "The works were compared with published values for 30 pairs. The 6 pairs of solid elements, whose values rest on estimated surface energies, were 0.27 J/m² off (root mean square), but the 24 of a metal on a carbide, nitride or boride, mostly measured as liquid drops and then raised by 28% (the median by which the solid metals' calculated surface energies exceed their liquids' measured surface tensions), were 1.3 J/m² too high on average, and their differences hardly beat predicting none (1.15 against 1.26 J/m²). The work functions of 41 faces, nearly all of elements, were 0.31 eV off, and 0.11 eV too low on average. Works between other compounds, and the distance, are unchecked. About a fifth of the library was added after this comparison: most of its magnets, ordered alloys and semimetals, every crystal of over 24 atoms, and those with Pr, Nd or a noble gas.", "properties": {"work of separation": {"bar": "missed, with an error in a change of 1.18 J/m², against a bar of 0.45 and 1.44 for predicting no change", "least_change_taken_as_resolved": "1.45 J/m²"}, "contact potential": {"bar": "missed, with an error in a change of 0.41 eV, against a bar of 0.30 and 0.82 for predicting no change", "least_change_taken_as_resolved": "0.45 eV"}}}, "warnings": ["Nothing tests whether the two crystals would react, or whether this interface could be grown. Other faces, endings or oxygen contents can give very different values."], "substrate": {"formula": "Hf5Si3", "space_group": "P6_3/mcm", "lattice_lengths_A": [7.846, 7.846, 5.456], "face": "(10-10)", "cells_in_the_ending": 1, "outer_planes_before_relaxing": "Hf₂, Hf₂ at 0.5 Å, Si₂ at 0.9 Å, Si₂ at 2.4 Å", "bare_work_function_eV": 3.77}, "film": {"formula": "MoN", "space_group": "P6_3mc", "lattice_lengths_A": [5.733, 5.733, 5.637], "face": "(10-11)", "cells_in_the_ending": 1, "outer_planes_before_relaxing": "N₂, Mo₄N at 0.5 Å, N at 0.7 Å, Mo₄N₂ at 2.1 Å", "note": "The lattice lengths are the unstrained crystal's, and the bare levels the strained film's.", "bare_work_function_eV": 3.97}, "fit": "2 cells of MoN(10-11) on 2 of Hf₅Si₃(10-10), with [1-210] along [0001], in 85.6 Å² and 192 atoms; the film is strained by +4.4% and −4.8% in the plane and +0.8% along its normal", "values": {"work_of_separation_J_per_m2": 4.95, "shortest_distance_across_A": 2.24, "contact_potential_eV": 0.2}, "standard_errors": {}, "definitions": {"work_of_separation_J_per_m2": "The energy to part the interface into two relaxed slabs, with the film still strained.", "shortest_distance_across_A": "The shortest distance between an atom of the substrate and one of the film.", "contact_potential_eV": "The film's work function less the substrate's, on the bare faces that join."}, "search": ["the learned potential PET-MAD, with D3's dispersion, relaxed 30 placings of 3 pairs of endings, and has a work of separation of 4.94 J/m² for this one", "Hf₅Si₃ ends, before relaxing and in one cell of its face, in Hf₂, Hf₂ at 0.5 Å, Si₂ at 0.9 Å, Si₂ at 2.4 Å", "MoN ends, before relaxing and in one cell of its face, in N₂, Mo₄N at 0.5 Å, N at 0.7 Å, Mo₄N₂ at 2.1 Å"], "other_endings": ["in the same DFT with Hf₅Si₃ ending in Hf₂Si₂, Hf₂ at 1.7 Å, Hf₂ at 2.3 Å, Si₂ at 2.7 Å, which ranks 0.71 J/m² behind: contact potential +0.16 eV and work of separation 4.24 J/m² (its joined cell's furthest atom, of Mo, moved 0.25 Å)", "in the same DFT with Hf₅Si₃ ending in Si₂, Hf₂ at 0.4 Å, Hf₂ at 0.9 Å, Hf₂Si₂ at 2.7 Å, which ranks 0.80 J/m² behind: contact potential −0.55 eV and work of separation 4.10 J/m² (its joined cell's furthest atom, of Hf, moved 0.41 Å)"], "bonding": "shortest distance across 2.24 Å (N–Hf, the film's atom first); contacts within 1.17 times their covalent radii and 0.7 Å of both atoms' shortest: N–Hf 16.4 per nm² at 2.24–2.83 Å, Mo–Hf 7.0 per nm² at 2.59–2.67 Å, Mo–Si 7.0 per nm² at 2.77–3.04 Å", "structure": {"cell_A": [[5.456, 0.0, 0.0], [0.0, 15.692, 0.0], [0.0, 0.0, 40.32]], "symbols": "Hf Hf Si Si Hf Hf Hf Hf Si Si Si Si Hf Hf Hf Hf Hf Hf Si Si Hf Hf Hf Hf Si Si Si Si Hf Hf Hf Hf Hf Hf Si Si Hf Hf Hf Hf Si Si Si Si Hf Hf Hf Hf Hf Hf Si Si Hf Hf Hf Hf Si Si Si Si Hf Hf Hf Hf N N Mo Mo Mo Mo N N N N Mo Mo Mo Mo N N N N Mo Mo Mo Mo N N N N Mo Mo Mo Mo N N N N Mo Mo Mo Mo N N N N Mo Mo Mo Mo N N N N Mo Mo Mo Mo N N N N Mo Mo Mo Mo N N N N Mo Mo Mo Mo N N N N Mo Mo Mo Mo N N N N Mo Mo Mo Mo N N N N Mo Mo Mo Mo N N N N Mo Mo Mo Mo N N N N Mo Mo Mo Mo N N N N Mo Mo Mo Mo N N N N Mo Mo Mo Mo N N", "substrate_atoms": 64, "positions_from_the_learned_potential_A": [[4.09, 5.98, 6.77], [1.37, 1.87, 6.77], [4.1, 0.87, 6.69], [1.36, 6.98, 6.69], [4.09, 2.94, 8.34], [1.36, 4.9, 8.34], [5.46, 0.0, 8.95], [2.73, 0.0, 8.95], [1.37, 2.39, 9.34], [4.09, 5.46, 9.34], [4.09, 1.54, 10.81], [1.37, 6.3, 10.81], [5.46, 3.92, 11.2], [2.73, 3.92, 11.2], [1.36, 0.99, 11.75], [4.09, 6.86, 11.75], [4.09, 1.98, 13.46], [1.36, 5.86, 13.46], [4.09, 4.78, 13.46], [1.36, 3.06, 13.46], [4.09, 6.86, 15.18], [1.37, 0.98, 15.16], [0.0, 3.91, 15.7], [2.73, 3.91, 15.7], [1.37, 6.36, 16.08], [4.09, 1.48, 16.15], [4.09, 5.48, 17.55], [1.37, 2.29, 17.57], [5.45, 7.79, 18.18], [2.74, 7.79, 18.18], [1.36, 4.83, 18.23], [4.09, 3.03, 18.42], [4.09, 13.83, 6.77], [1.37, 9.71, 6.77], [4.1, 8.72, 6.69], [1.36, 14.82, 6.69], [4.09, 10.79, 8.34], [1.36, 12.75, 8.34], [5.46, 7.85, 8.95], [2.73, 7.85, 8.95], [1.37, 10.24, 9.34], [4.09, 13.3, 9.34], [4.09, 9.39, 10.81], [1.37, 14.15, 10.81], [5.46, 11.77, 11.2], [2.73, 11.77, 11.2], [1.36, 8.84, 11.75], [4.09, 14.7, 11.75], [4.09, 9.83, 13.46], [1.36, 13.71, 13.46], [4.09, 12.63, 13.46], [1.36, 10.91, 13.46], [4.09, 14.7, 15.18], [1.37, 8.83, 15.16], [0.0, 11.75, 15.7], [2.73, 11.75, 15.7], [1.37, 14.21, 16.08], [4.09, 9.33, 16.15], [4.09, 13.33, 17.55], [1.37, 10.13, 17.57], [5.45, 15.64, 18.18], [2.74, 15.64, 18.18], [1.36, 12.68, 18.23], [4.09, 10.87, 18.42], [0.01, 8.1, 33.63], [2.74, 8.1, 33.63], [4.1, 9.6, 33.23], [2.73, 13.69, 33.23], [0.01, 13.7, 33.23], [1.37, 9.6, 33.23], [0.01, 11.45, 33.17], [2.74, 11.45, 33.17], [4.1, 14.24, 31.72], [1.37, 14.24, 31.72], [1.36, 12.06, 31.71], [2.72, 8.15, 31.55], [0.02, 8.15, 31.54], [4.1, 12.06, 31.71], [4.1, 9.81, 31.2], [1.37, 9.82, 31.19], [0.01, 12.33, 29.99], [2.73, 12.33, 29.99], [4.09, 13.98, 29.54], [5.44, 10.13, 29.51], [2.75, 10.13, 29.51], [1.37, 14.0, 29.55], [2.73, 7.9, 29.39], [0.0, 7.9, 29.39], [1.37, 10.73, 27.97], [4.1, 10.77, 27.96], [4.09, 8.55, 27.88], [2.69, 12.49, 27.84], [0.04, 12.49, 27.84], [1.37, 8.52, 27.87], [4.1, 14.13, 27.43], [1.37, 14.18, 27.41], [2.73, 8.88, 26.22], [0.01, 8.88, 26.22], [1.37, 10.53, 25.8], [5.44, 14.52, 25.77], [2.75, 14.52, 25.77], [4.1, 10.56, 25.8], [2.73, 12.29, 25.67], [0.01, 12.3, 25.66], [4.09, 7.3, 24.24], [1.37, 7.31, 24.19], [4.09, 12.93, 24.14], [5.45, 9.04, 24.09], [2.74, 9.04, 24.09], [1.37, 12.94, 24.13], [1.37, 10.72, 23.7], [4.09, 10.71, 23.66], [2.73, 13.24, 22.48], [0.01, 13.24, 22.48], [4.08, 7.09, 22.1], [2.68, 11.02, 22.05], [0.05, 11.02, 22.05], [4.1, 14.94, 22.1], [0.07, 8.8, 21.91], [2.67, 8.81, 21.91], [4.1, 11.59, 20.55], [1.37, 11.68, 20.48], [1.37, 9.58, 20.26], [5.35, 13.37, 20.39], [2.84, 13.37, 20.38], [4.1, 9.33, 20.5], [1.37, 14.74, 19.74], [1.37, 6.89, 19.74], [2.73, 0.25, 33.63], [0.01, 0.25, 33.63], [1.37, 1.75, 33.23], [0.0, 5.84, 33.23], [2.74, 5.85, 33.23], [4.09, 1.76, 33.23], [2.73, 3.6, 33.17], [0.01, 3.6, 33.17], [1.37, 6.39, 31.72], [4.1, 6.4, 31.72], [4.09, 4.22, 31.71], [5.45, 0.31, 31.55], [2.74, 0.31, 31.54], [1.37, 4.21, 31.71], [1.37, 1.96, 31.2], [4.1, 1.97, 31.19], [2.73, 4.49, 29.99], [0.0, 4.48, 29.99], [1.36, 6.13, 29.54], [2.72, 2.29, 29.51], [0.02, 2.29, 29.51], [4.1, 6.15, 29.55], [0.0, 0.05, 29.39], [2.73, 0.05, 29.39], [4.1, 2.89, 27.97], [1.37, 2.92, 27.96], [1.36, 0.7, 27.88], [5.42, 4.65, 27.84], [2.77, 4.65, 27.84], [4.1, 0.68, 27.87], [1.37, 6.28, 27.43], [4.09, 6.33, 27.41], [0.0, 1.03, 26.22], [2.73, 1.03, 26.22], [4.09, 2.69, 25.8], [2.71, 6.67, 25.77], [0.03, 6.67, 25.77], [1.37, 2.72, 25.8], [5.45, 4.45, 25.67], [2.74, 4.45, 25.66], [1.37, 15.14, 24.2], [4.1, 15.16, 24.22], [1.36, 5.1, 24.13], [2.7, 1.19, 24.09], [0.03, 1.19, 24.09], [4.1, 5.08, 24.14], [4.1, 2.85, 23.67], [1.37, 2.88, 23.7], [0.01, 5.4, 22.48], [2.73, 5.39, 22.49], [1.36, 14.91, 22.04], [0.05, 3.17, 22.05], [2.69, 3.18, 22.05], [1.38, 7.07, 22.04], [2.66, 0.96, 21.91], [0.07, 0.96, 21.91], [1.37, 3.83, 20.48], [4.1, 3.75, 20.54], [4.1, 1.48, 20.5], [2.84, 5.52, 20.38], [5.35, 5.53, 20.39], [1.37, 1.73, 20.26], [4.09, 7.23, 19.96], [4.09, 15.07, 19.95]], "relaxed_positions_A": [[4.09, 5.98, 6.77], [1.37, 1.87, 6.77], [4.1, 0.87, 6.69], [1.36, 6.98, 6.69], [4.09, 2.94, 8.34], [1.36, 4.9, 8.34], [5.46, 0.0, 8.95], [2.73, 0.0, 8.95], [1.37, 2.39, 9.34], [4.09, 5.46, 9.34], [4.09, 1.54, 10.81], [1.37, 6.3, 10.81], [5.46, 3.92, 11.2], [2.73, 3.92, 11.2], [1.36, 0.99, 11.75], [4.09, 6.86, 11.75], [4.09, 1.98, 13.46], [1.36, 5.86, 13.46], [4.09, 4.78, 13.46], [1.36, 3.06, 13.46], [4.09, 6.85, 15.17], [1.36, 0.98, 15.16], [-0.0, 3.91, 15.72], [2.73, 3.91, 15.72], [1.36, 6.36, 16.11], [4.09, 1.49, 16.14], [4.09, 5.5, 17.6], [1.36, 2.28, 17.58], [5.45, 7.8, 18.25], [2.74, 7.8, 18.25], [1.36, 4.83, 18.28], [4.09, 3.04, 18.43], [4.09, 13.83, 6.77], [1.37, 9.71, 6.77], [4.1, 8.72, 6.69], [1.36, 14.82, 6.69], [4.09, 10.79, 8.34], [1.36, 12.75, 8.34], [5.46, 7.85, 8.95], [2.73, 7.85, 8.95], [1.37, 10.24, 9.34], [4.09, 13.3, 9.34], [4.09, 9.39, 10.81], [1.37, 14.15, 10.81], [5.46, 11.77, 11.2], [2.73, 11.77, 11.2], [1.36, 8.84, 11.75], [4.09, 14.7, 11.75], [4.09, 9.83, 13.46], [1.36, 13.71, 13.46], [4.09, 12.63, 13.46], [1.36, 10.91, 13.46], [4.09, 14.7, 15.17], [1.36, 8.83, 15.16], [-0.0, 11.76, 15.72], [2.73, 11.76, 15.72], [1.36, 14.21, 16.11], [4.09, 9.34, 16.15], [4.09, 13.35, 17.6], [1.37, 10.12, 17.58], [5.45, 15.64, 18.25], [2.74, 15.64, 18.24], [1.36, 12.67, 18.28], [4.09, 10.89, 18.43], [0.0, 8.14, 33.67], [2.73, 8.15, 33.67], [4.1, 9.65, 33.27], [2.73, 13.74, 33.26], [0.01, 13.75, 33.27], [1.36, 9.65, 33.26], [0.0, 11.5, 33.21], [2.73, 11.5, 33.2], [4.09, 14.28, 31.76], [1.37, 14.29, 31.76], [1.36, 12.11, 31.75], [2.72, 8.2, 31.58], [0.01, 8.2, 31.58], [4.1, 12.11, 31.75], [4.09, 9.86, 31.24], [1.37, 9.87, 31.23], [0.0, 12.38, 30.03], [2.73, 12.38, 30.03], [4.09, 14.03, 29.58], [5.44, 10.18, 29.54], [2.75, 10.18, 29.54], [1.37, 14.04, 29.58], [2.73, 7.95, 29.43], [0.0, 7.95, 29.42], [1.37, 10.78, 28.01], [4.1, 10.82, 28.0], [4.09, 8.6, 27.92], [2.69, 12.54, 27.88], [0.04, 12.54, 27.88], [1.37, 8.57, 27.91], [4.09, 14.18, 27.47], [1.36, 14.23, 27.45], [2.73, 8.93, 26.26], [0.0, 8.93, 26.26], [1.36, 10.58, 25.83], [5.44, 14.56, 25.81], [2.75, 14.57, 25.81], [4.09, 10.61, 25.84], [2.72, 12.34, 25.7], [0.01, 12.34, 25.7], [4.09, 7.33, 24.29], [1.36, 7.36, 24.24], [4.09, 12.98, 24.17], [5.43, 9.06, 24.13], [2.75, 9.06, 24.13], [1.36, 13.0, 24.15], [1.36, 10.75, 23.75], [4.09, 10.76, 23.69], [2.73, 13.31, 22.5], [0.0, 13.32, 22.5], [4.09, 7.16, 22.18], [2.67, 11.05, 22.08], [0.06, 11.05, 22.08], [4.08, 15.0, 22.17], [0.06, 8.89, 21.96], [2.67, 8.88, 21.96], [4.09, 11.59, 20.56], [1.37, 11.74, 20.46], [1.37, 9.57, 20.3], [5.33, 13.38, 20.38], [2.86, 13.38, 20.38], [4.09, 9.38, 20.53], [1.37, 14.99, 19.9], [1.36, 7.15, 19.9], [2.73, 0.3, 33.67], [0.01, 0.3, 33.67], [1.37, 1.8, 33.27], [0.0, 5.89, 33.26], [2.73, 5.9, 33.27], [4.09, 1.8, 33.26], [2.73, 3.65, 33.21], [0.0, 3.65, 33.2], [1.37, 6.44, 31.76], [4.1, 6.44, 31.76], [4.09, 4.26, 31.75], [5.45, 0.36, 31.58], [2.74, 0.36, 31.58], [1.37, 4.26, 31.75], [1.37, 2.01, 31.24], [4.09, 2.02, 31.23], [2.73, 4.53, 30.03], [0.0, 4.53, 30.03], [1.36, 6.18, 29.58], [2.71, 2.34, 29.54], [0.02, 2.34, 29.54], [4.1, 6.2, 29.58], [0.0, 0.1, 29.43], [2.73, 0.1, 29.42], [4.1, 2.94, 28.01], [1.37, 2.97, 28.0], [1.36, 0.75, 27.92], [5.42, 4.69, 27.88], [2.76, 4.7, 27.88], [4.1, 0.73, 27.91], [1.37, 6.33, 27.47], [4.09, 6.38, 27.45], [0.0, 1.08, 26.26], [2.73, 1.08, 26.26], [4.09, 2.74, 25.83], [2.71, 6.72, 25.81], [0.02, 6.72, 25.81], [1.37, 2.77, 25.84], [5.45, 4.5, 25.7], [2.73, 4.5, 25.7], [1.37, 15.18, 24.25], [4.09, 15.21, 24.27], [1.36, 5.15, 24.14], [2.68, 1.21, 24.13], [0.05, 1.21, 24.13], [4.1, 5.14, 24.17], [4.09, 2.88, 23.7], [1.36, 2.94, 23.74], [0.0, 5.47, 22.5], [2.73, 5.47, 22.5], [1.38, 14.98, 22.05], [0.05, 3.21, 22.08], [2.68, 3.21, 22.08], [1.37, 7.13, 22.05], [2.66, 1.04, 21.95], [0.07, 1.04, 21.95], [1.36, 3.89, 20.47], [4.09, 3.74, 20.55], [4.09, 1.53, 20.54], [2.86, 5.54, 20.38], [5.33, 5.53, 20.38], [1.36, 1.74, 20.29], [4.09, 7.29, 20.01], [4.09, 15.14, 20.0]], "largest_force_eV_per_A": 0.078}, "run_times": ["structure search with the learned potential PET-MAD and D3 (192 atoms): 433 s on 16 vCPUs (AMD EPYC).", "r²SCAN+rVV10 relaxation of a slab in our DFT code, 7 runs (64 to 192 atoms): 96 to 2,315 s each on 16 vCPUs (AMD EPYC, Intel Xeon).", "r²SCAN+rVV10 single point of a slab in our DFT code, 7 runs (64 to 192 atoms): 65 to 624 s each on 16 vCPUs (AMD EPYC, Intel Xeon)."]}